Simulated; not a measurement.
{"formula": "La4AuIn12", "space_group": "Im-3m", "property": "Mössbauer parameters", "of": {"nucleus": "197Au"}, "method": {"name": "r²SCAN", "program": "dft", "known_error": "In our tests on ten salts, and no alloy, its splittings missed the measured ones by 0.4 mm/s on average, and by as much where they were small."}, "notes": ["The parameters are for atoms at rest. They are calculated with harder PAW data than usual. Velocities are for the γ ray of 77.3 keV.", "The values leave out spin–orbit coupling."], "structure": {"cell": {"a": 9.641}, "sites": [["La", "8c", 0.25, 0.25, 0.25], ["Au", "2a", 0, 0, 0], ["In", "12d", 0.25, 0, 0.5], ["In", "12e", 0.2926, 0, 0]], "relaxed_in": "r²SCAN", "starting_structure": "a calculated one from the Alexandria database"}, "values": {"sites": {"Au": {"isomer_shift_mm_per_s": null, "quadrupole_splitting_mm_per_s": 0}}}, "ground_state": {"method": "r²SCAN", "program": "dft", "energy_above_hull_meV_per_atom": 11, "magnetic_order": "none"}, "notes_on_the_results": {"notes": ["At Au the isomer shift comes out as +1.95 mm/s.", "By Löwdin's projections, Au's d orbitals hold 9.60 electrons. These counts move charge from anions to cations, so they compare only between sites with like neighbours, and to about 0.03 electron.", "The isomer shift is against a source in Pt, from the density at the nucleus by a straight line that is fitted to the measured shifts of 12 sites. It misses those by nearly a fifth of their range, so the shift isn't given as a value."]}, "run_times": {"this_property": ["r²SCAN single point with electric field gradients (17 atoms, 8×8×8 k-mesh, 800 eV cutoff): 58 s on 16 vCPUs (AMD EPYC).", "r²SCAN single point with electric field gradients (17 atoms, 6×6×6 k-mesh, 800 eV cutoff): 79 s on 4 vCPUs (AMD EPYC).", "r²SCAN single point (17 atoms, 6×6×6 k-mesh): 34 s on 4 vCPUs (AMD EPYC).", "Together these used 23 vCPU-minutes."]}}